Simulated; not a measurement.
{"formula": "CsCrO3Cl", "space_group": "Pnma", "property": "Bader charges", "method": {"name": "r²SCAN, with Bader's analysis of the density", "program": "our DFT code", "known_error": "In our tests on over 100 crystals, our DFT code's and VASP's mean charges of an element differed by 0.01 e in the median, and by about 0.3 e at most, in perchlorates, where our DFT code's match a calculation with all the electrons."}, "notes": ["A Bader charge is not an oxidation state: in a salt it's usually smaller, and in an alloy it also counts how the atoms share the space.", "Our own script averages the atoms' charges, and gives any maximum of the density on a bond between two like atoms of a non-metal or metalloid to those atoms.", "The remaining notes are on the crystal's structure and ground state.", "In a chromate or an alkali metal's vanadate, the gap in r²SCAN can be too wide, as four were by 15 to 23% in our tests."], "structure": {"cell": {"a": 9.88, "b": 6.018, "c": 8.779}, "sites": [["Cs", "4c", 0.2086, 0.25, 0.1171], ["Cr", "4c", 0.0166, 0.25, 0.7363], ["Cl", "4c", 0.1084, 0.25, 0.5101], ["O", "4c", 0.3558, 0.25, 0.7834], ["O", "8d", 0.0643, 0.0312, 0.8249]], "relaxed_in": "r²SCAN", "starting_structure": "a calculated one from the Materials Project"}, "values": {"mean_charges_e": {"Cs": 0.92, "Cr": 2.09, "Cl": -0.57, "O": -0.82}, "mean_basin_volumes_Å3": {"Cs": 35.2, "Cr": 7.6, "Cl": 31.3, "O": 18.4}}, "ground_state": {"method": "r²SCAN", "program": "our DFT code", "energy_above_hull_meV_per_atom": 0, "magnetic_order": "none"}, "run_times": {"this_property": ["Our DFT code, r²SCAN single point with Bader charges (24 atoms, 72 k-points): 16 s on 16 vCPUs (AMD EPYC)."]}}